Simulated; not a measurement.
{"formula": "Ba2GaGeN", "space_group": "P2_1/m", "property": "doping limits", "method": {"name": "r²SCAN+rVV10 supercells of the charged native defects, at one k-point, corrected for their size, and set against HSE06's band edges", "program": "VASP 6.6.1, with our DFT code for the band edges and the permittivity, and pydefect 0.10.1 for the correction", "known_error": "Where two crystals' limits differed by 0.75 eV or more, the one with the lower value had reached the higher measured carrier density in 26 of 26 p-type pairs, mostly against three oxides, and 36 of 47 n-type ones, and in wide gaps the limits can be too hopeful by 0.7 eV or more."}, "notes": ["A limit is the Fermi level at which the first of these native defects costs nothing, and says nothing of whether a dopant dissolves or is shallow."], "caution": "The crystal's structure or ground state is in some doubt; see the notes after the results.", "values": {"host_band_gap_eV": 0.38, "p_type_limit_above_valence_band_eV": -0.38, "n_type_limit_below_conduction_band_eV": -0.76, "growth_for_these_limits": "the best for each doping"}, "structure": {"cell": {"a": 7.246, "b": 4.184, "c": 9.265, "beta": 108.86}, "sites": [["Ba", "2e", 0.1887, 0.25, 0.3819], ["Ba", "2e", 0.2033, 0.25, 0.9609], ["Ga", "2e", 0.5398, 0.25, 0.754], ["Ge", "2e", 0.6575, 0.25, 0.297], ["N", "2e", 0.8146, 0.25, 0.8281]], "relaxed_in": "r²SCAN+rVV10", "starting_structure": "a measured one from the Crystallography Open Database"}, "ground_state": {"method": "r²SCAN+rVV10", "program": "our DFT code", "energy_above_hull_meV_per_atom": 0, "magnetic_order": "none"}, "notes_on_the_results": {"notes": ["The limits are from vacancies of Ba, Ga, Ge and N; interstitial Ba, Ga, Ge and N; the antisites N on Ge, N on Ba, N on Ga, Ge on Ba, Ge on Ga, Ba on N, Ba on Ge, Ga on N, Ga on Ba, Ge on N and Ga on Ge. Net charges are in brackets, with any spin. With its electrons paired, each is taken at its usual charges, or, if it has none, at growing charges of both signs, up to one that is too great for it, and beyond 4 only as far as its ions' full charges lead. Unpaired electrons are tried where one of those states has a level for them. A listed state needn't be the defect's stable one anywhere in the gap, and at a high charge may include carriers that the host traps beside it. The supercell has 50 atoms, and its images lie 10.6 Å apart. There, at one mean-value k-point, away from Γ, VASP relaxed 183 defect structures with PBEsol, and then, with r²SCAN+rVV10, each defect's best at each charge that it held. A relaxation stops, often at its first step in the second functional, once it is predicted to gain under 4 meV more in the first or 8 meV in the second, and that gain is counted. One that runs out of steps may have up to 50 meV left. The size correction (after Kumagai and Oba) uses a static permittivity of 16 to 39 by axis, from our DFT code's perturbation theory with r²SCAN. That functional gives this crystal a direct gap of only 0.51 eV, so the permittivity is a rough one, from a coarse k-mesh that avoids the points of high symmetry.", "Aligned by the mean electrostatic potential, HSE06's valence-band top lies 0.18 eV below r²SCAN+rVV10's, and its conduction-band bottom 0.17 eV above r²SCAN+rVV10's, whose gap is 0.03 eV with the supercell's settings. Since its bands meet or nearly do, r²SCAN+rVV10's edges needn't be the same states as HSE06's, so whatever rests on them is rough. The chemical potentials are bounded by the crystal's competing phases, calculated in our DFT code with r²SCAN+rVV10 at 0 K, and by N₂ at 1000 K and 1 bar, with free energies from CODATA and the NIST-JANAF tables. Any lower form of its own formula is ignored.", "p-type limit: −0.38 eV, counted from the valence-band top into the gap, and so inside the band. Only with the Fermi level there would the Ge vacancy (2+) and Ge on Ga (+) cost nothing. This is in the growth that favours p-type doping most, with chemical potentials, counted from the elements at 0 K, of −0.76 eV for Ba, −0.49 eV for Ga, −0.92 eV for Ge and −1.03 eV for N, in equilibrium with N₂ gas at 1000 K and 1 bar and solid Ba₂Ga₃Ge from OQMD. The limit depends on how stable solid Ba₂Ga₃Ge really is, for which only a predicted structure was used.", "In that growth, with the Fermi level at the valence-band top, the formation energies, in the order in which the donors would pin it, are 0.75 eV for the Ge vacancy (2+), 0.38 eV for Ge on Ga (+), 0.43 eV for the N vacancy (+), 1.34 eV for the Ge vacancy (3+, spin 1/2), 0.94 eV for the N vacancy (2+, spin 1/2), 3.06 eV for Ga on N (4+), 3.16 eV for Ba on Ge (4+), 2.38 eV for Ga on N (3+, spin 1/2), 4.01 eV for Ba on Ge (5+, spin 1/2), 2.41 eV for interstitial Ga (3+), 4.08 eV for Ga on N (5+, spin 1/2), 5.01 eV for Ba on Ge (6+), 5.19 eV for Ga on N (6+), 3.51 eV for interstitial Ge (4+), 1.86 eV for Ga on N (2+), 0.99 eV for N on Ge (+), 2.98 eV for Ba on N (3+), 2.99 eV for Ba on Ge (3+, spin 1/2), 2.13 eV for interstitial Ba (2+), 2.21 eV for interstitial Ga (2+, spin 1/2), 3.48 eV for interstitial N (3+, spin 1), 2.51 eV for N on Ga (2+), 2.53 eV for interstitial N (2+, spin 1/2), 2.94 eV for interstitial Ge (2+), 3.04 eV for Ba on Ge (2+), 3.09 eV for Ba on N (2+, spin 1/2), 1.72 eV for interstitial N (+, spin 1), 3.50 eV for Ge on Ba (2+), 1.97 eV for interstitial Ga (+), 2.22 eV for Ga on Ba (+), 2.72 eV for N on Ga (+, spin 1/2), 5.53 eV for N on Ba (2+, spin 1/2), 3.03 eV for Ba on Ge (+, spin 1/2), 3.39 eV for Ba on N (+), 3.41 eV for Ge on Ba (+, spin 1/2) and 5.71 eV for N on Ba (+, spin 1). Where a defect costs more at a greater charge, by these energies it never takes that charge with the Fermi level in the gap. For N on Ba (3+) there is only a rough estimate from PBEsol, by which it would pin the Fermi level later. Around the Ge vacancy (2+), its 2 nearest Ga (at first 2.49 Å away) move about 0.05 Å outwards.", "n-type limit: −0.76 eV, counted from the conduction-band bottom into the gap, and so inside the band. Only with the Fermi level there would Ga on Ge (−) cost nothing. This is in the growth that favours n-type doping most, with chemical potentials, counted from the elements at 0 K, of −0.64 eV for Ba, −0.79 eV for Ga, −0.85 eV for Ge and −1.03 eV for N, in equilibrium with N₂ gas at 1000 K and 1 bar, solid BaGe from the Materials Project and solid Ba₆Ge₅N₂ from the Materials Project.", "In that growth, with the Fermi level at the conduction-band bottom, the formation energies, in the order in which the acceptors would pin it, are 0.76 eV for Ga on Ge (−), 2.66 eV for the Ga vacancy (3−), 0.90 eV for interstitial N (−), 2.00 eV for the Ga vacancy (2−, spin 1/2), 2.57 eV for interstitial Ge (2−), 3.87 eV for N on Ba (3−), 2.62 eV for the Ba vacancy (2−), 2.75 eV for N on Ga (2−), 3.77 eV for N on Ba (2−, spin 1/2), 3.87 eV for Ga on N (2−), 2.05 eV for the Ga vacancy (−), 2.35 eV for N on Ga (−, spin 1/2), 2.38 eV for Ge on N (−), 2.52 eV for interstitial Ge (−, spin 1/2), 3.29 eV for Ga on Ba (−), 3.36 eV for Ga on N (−, spin 1/2) and 4.64 eV for N on Ba (−). Where a defect costs more at a greater charge, by these energies it never takes that charge with the Fermi level in the gap. Ga on Ge (−) has 2 Ga at 2.48 Å and 3 Ba at 3.47 to 3.51 Å, where Ge had 2 Ga at 2.49 Å and 3 Ba at 3.51 to 3.56 Å.", "The N vacancy (3+), the Ge vacancy (4+), interstitial N (4+), N on Ga (4+), N on Ga (3+), Ge on Ba (4+), Ge on Ba (3+), Ba on N (5+), Ba on N (4+) and the Ba vacancy (−) are left out, since each doesn't hold that charge here, and takes electrons from the valence band or from distant atoms. The N vacancy (3−), the N vacancy (−), the N vacancy (2−), the Ge vacancy (4−), the Ge vacancy (2−), the Ge vacancy (3−), the Ge vacancy (−), interstitial N (3−), interstitial N (2−), interstitial Ge (4−), interstitial Ge (3−), N on Ba (5−), N on Ba (4−), N on Ga (4−), N on Ga (3−), Ge on Ba (2−), Ge on Ba (−), Ba on N (−), Ba on Ge (2−), Ba on Ge (−), Ga on N (4−) and Ga on N (3−) are left out, since each doesn't hold that charge here, and gives electrons to the conduction band or to distant atoms. Whether a defect holds a charge was tested only in PBEsol or r²SCAN, so a state that is left out might be held with the Fermi level between r²SCAN's band edge and HSE06's. Both limits lie beyond r²SCAN's own band edges, so such a state could pin the Fermi level sooner. A hole or an electron in a wide orbital that is made of a band's own states is taken to move with that band's edge from r²SCAN to HSE06. The formation energies above include that change, which is 0.18 eV for the N vacancy (2+, spin 1/2), 0.18 eV for the Ge vacancy (3+, spin 1/2), 0.35 eV for interstitial N (3+, spin 1), 0.53 eV for interstitial N (2+, spin 1/2), 0.18 eV for N on Ba (+, spin 1), 0.17 eV for N on Ga (+, spin 1/2), 0.34 eV for Ba on N (+), 0.17 eV for Ba on N (2+, spin 1/2), 0.35 eV for Ba on Ge (6+), 0.18 eV for Ba on Ge (5+, spin 1/2), 0.35 eV for Ga on N (4+), 0.70 eV for Ga on N (6+), 0.18 eV for Ga on N (3+, spin 1/2), 0.53 eV for Ga on N (5+, spin 1/2), 0.34 eV for the Ga vacancy (3−), 0.34 eV for N on Ga (2−), 0.17 eV for N on Ga (−, spin 1/2), 0.34 eV for Ga on N (2−) and 0.17 eV for Ga on N (−, spin 1/2). Far inside a band, a charge state that wasn't calculated can form first. So may one that the defect doesn't hold at the band's edge. Such a limit can therefore be too hopeful, by up to about 1 eV.", "The remaining notes are on the crystal's structure and ground state.", "In r²SCAN+rVV10, a gap as narrow as this crystal's is often half the real one, or less."]}, "run_times": {"this_property": ["Our DFT code, r²SCAN single point, 2 runs (10 atoms): 8 s (36 k-points) and 14 s (144 k-points) on 4 vCPUs (AMD EPYC).", "Our DFT code, r²SCAN single point with band energies (10 atoms, 96 k-points, bands at 160 k-points): 14 s on 16 vCPUs (AMD EPYC).", "Our DFT code, r²SCAN single point with band energies, 2 runs (10 atoms, 96 k-points): 13 s (bands at 15 k-points) and 14 s (bands at 22 k-points) on 4 vCPUs (AMD EPYC).", "Our DFT code, HSE06 single point with band energies, 4 runs (10 atoms, 70 k-points): from 3.0 min (bands at 2 k-points) to 6.0 min (bands at 14 k-points) on 16 vCPUs (AMD EPYC), summing to 18 min.", "Our DFT code, r²SCAN single point with band energies (10 atoms, 72 k-points, bands at 4 k-points): 13 s on 4 vCPUs (AMD EPYC).", "Our DFT code, r²SCAN DFPT permittivity and Born charges with their ground state (10 atoms, 36 k-points): 2.1 min on 16 vCPUs (AMD EPYC).", "Our DFT code, r²SCAN DFPT Γ-point phonons with their ground state (10 atoms, 36 k-points): 7.4 min on 16 vCPUs (AMD EPYC).", "pydefect, finite-size charge corrections, 240 runs: 2 to 6 s each on 4 vCPUs, summing to 10 min.", "Its runs, timed or not, include those on the perfect crystal, and any on an element, but not those behind its hull of competing phases."]}}